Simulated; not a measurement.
{"formula": "InGaO3", "space_group": "P6_3/mmc", "property": "surface energy and band edges", "of": {"face": "(1 0 -1 0)", "termination": "GaO2, with In2O2 at 0.96 Å beneath it as cut"}, "method": {"name": "r²SCAN on a slab, with HSE06 for the band edges that are marked so", "program": "dft", "known_error": "In our tests on ten faces, ionisation energies were on average 0.4 eV off in HSE06 and 0.8 in r²SCAN, and up to 1.1 and 1.7 too low (MgO), and seven faces' affinities 0.3 and 0.4 eV off on average, and up to 0.9 and 1.2; the surface energy is untested."}, "notes": ["The band edges are the crystal's own, and leave out the face's states in the gap.", "The cut breaks 10.0 In–O (2.19 Å) and 5.0 Ga–O (1.92 Å) bonds per nm², for the two new faces together.", "The slab is bare and stoichiometric. A learned potential (PET-OMat) chose its cut and starting positions, from which r²SCAN relaxed it, with its middle held. A reconstruction may have been missed.", "The remaining notes are on the crystal's structure and ground state.", "The gap of an oxide of Zn, Cd, In or tetravalent Sn in r²SCAN is often half the real one."], "values": {"surface_energy_J_per_m2": 1.2, "ionisation_energy_eV": 6.58, "electron_affinity_eV": 4.36, "ionisation_energy_hse06_eV": 7.3, "electron_affinity_hse06_eV": 4.02, "gap_at_face_eV": 1.49, "filled_surface_states_above_valence_top_eV": 0.57, "empty_surface_states_below_conduction_bottom_eV": 0.16, "tensile_surface_stress_averaged_over_directions_N_per_m": 1.5, "outer_atoms_move_out_from_slab_middle_A": {"Ga": -0.24, "O": 0.1}}, "structure": {"cell": {"a": 3.321, "c": 12.046}, "sites": [["In", "2a", 0, 0, 0], ["Ga", "2c", "1/3", "2/3", 0.25], ["O", "2b", 0, 0, 0.25], ["O", "4f", "1/3", "2/3", 0.0875]], "relaxed_in": "r²SCAN", "starting_structure": "a measured one from the Crystallography Open Database", "slab": {"atoms": 60, "thickness_A": 17.3, "surface_cell": {"a": 3.32, "b": 12.05, "gamma": 90.0}}}, "ground_state": {"method": "r²SCAN", "program": "dft", "energy_above_hull_meV_per_atom": 0, "magnetic_order": "none"}, "run_times": {"this_property": ["The learned potential PET-OMat, screening and relaxations of candidate slabs, 3 runs (at most 128 atoms): from 33 s (1 face) to 5.1 min (13 faces) on 16 vCPUs (AMD EPYC), summing to 10 min.", "r²SCAN relaxation in a fixed cell, 5 runs (cell with vacuum): from 47 s (40 atoms, 10 k-points, 5 steps) to 9.3 min (120 atoms, 6 k-points, 7 steps) on 16 vCPUs (AMD EPYC), summing to 23 min.", "r²SCAN relaxation in a fixed cell (20 atoms, 15 k-points, cell with vacuum, 8 steps): 68 s on 4 vCPUs (AMD EPYC).", "r²SCAN single point, 7 runs: from 8 s (10 atoms, 126 k-points) to 41 s (40 atoms, 14 k-points, cell with vacuum) on 4 vCPUs (AMD EPYC), summing to 2.0 min.", "r²SCAN single point, 5 runs (cell with vacuum): from 29 s (80 atoms, 2 k-points) to 4.1 min (120 atoms, 8 k-points) on 16 vCPUs, summing to 8.5 min.", "r²SCAN single point with band energies, 3 runs (cell with vacuum): from 65 s (60 atoms, 14 k-points, bands at 23 k-points) to 8.7 min (120 atoms, 8 k-points, bands at 17 k-points) on 16 vCPUs, summing to 12 min.", "r²SCAN single point with band energies (10 atoms, 98 k-points, bands at 1 k-point): 3 s on 4 vCPUs (AMD EPYC).", "HSE06 single point with band energies (10 atoms, 98 k-points, bands at 2 k-points): 71 s on 16 vCPUs (AMD EPYC).", "HSE06 single point, 3 runs (cell with vacuum): from 86 s (20 atoms, 12 k-points) to 34 min (80 atoms, 2 k-points) on 16 vCPUs (AMD EPYC), summing to 39 min.", "Together these used 25 vCPU-hours.", "These runs were for 3 cuts of its faces together."]}}